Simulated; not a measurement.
{"formula": "Sr2InGaO5", "space_group": "Cmc2_1", "property": "Pockels effect", "method": {"name": "r²SCAN perturbation theory for χ⁽²⁾, the Raman tensors, the Born charges and the vibrations at Γ, in a clamped cell at 0 K and at low optical frequency", "program": "The DFT code, with our own scripts for combining those by Veithen, Gonze and Ghosez's formula", "known_error": "In our tests on ten bulk crystals with gaps over 1.5 eV in r²SCAN, a main entry was typically 16% from the measured one and 0.6 to 1.3 times it, but three or four times off against films of AlN and GaN, and other entries were rougher."}, "notes": ["r is in Voigt's notation, with x, y and z along a, b and c. Symmetry gives the entries that aren't listed, and all change sign in the inverted crystal.", "Each largest value is over all polarisations of the light and directions of the field. The field's sense, which isn't given, is the one that makes r positive, and its parts' signs follow that.", "A field E changes the refractive index n by −n³rE/2.", "The remaining notes are on the crystal's structure and ground state.", "The gap in r²SCAN is typically 20 to 30% too narrow, by our tests."], "values": {"largest_r_pm_per_V": 1.14, "largest_n3r_pm_per_V": 8.66, "largest_n3r_over_the_permittivity_along_the_field_pm_per_V": 0.65, "of_the_largest_r": {"light_polarised": "along b", "field": "along c", "electrons_part_pm_per_V": 0.2, "ions_part_pm_per_V": 0.94, "clamped_permittivity_along_the_field": 13.2, "vibrations_that_give_most": [{"frequency_cm-1": 189, "part_pm_per_V": 0.43, "kinetic_energy": "43% on In, 37% on Sr and 13% on O"}, {"frequency_cm-1": 349, "part_pm_per_V": 0.28, "kinetic_energy": "70% on O, 14% on Ga and 14% on In"}, {"frequency_cm-1": 477, "part_pm_per_V": -0.25, "kinetic_energy": "93% on O"}]}, "r_pm_per_V": {"r23": 1.14, "r33": -1.0, "r42": 0.53, "r51": -0.29, "r13": -0.12}, "electrons_parts_pm_per_V": {"r23": 0.2, "r33": -0.09, "r42": 0.21, "r51": 0.13, "r13": 0.12}, "ions_parts_pm_per_V": {"r23": 0.94, "r33": -0.91, "r42": 0.32, "r51": -0.42, "r13": -0.24}, "refractive_indices_for_light_polarised": {"along a": 1.996, "along b": 1.965, "along c": 1.918}}, "structure": {"cell": {"a": 3.286, "b": 14.198, "c": 10.529}, "sites": [["Sr", "4a", 0, 0.1184, 0], ["Sr", "4a", 0, 0.1324, 0.4251], ["In", "4a", 0, 0.2177, 0.7047], ["Ga", "4a", 0, 0.4948, 0.2376], ["O", "4a", 0, 0.0539, 0.6758], ["O", "4a", 0, 0.2868, 0.0685], ["O", "4a", 0, 0.2955, 0.3385], ["O", "4a", 0, 0.3764, 0.6962], ["O", "4a", 0, 0.5002, 0.9121]], "relaxed_in": "r²SCAN", "starting_structure": "a calculated one from the Alexandria database"}, "ground_state": {"method": "r²SCAN", "program": "dft", "energy_above_hull_meV_per_atom": 21, "magnetic_order": "none"}, "notes_on_the_results": {"notes": ["The electrons' response keeps r²SCAN's own gap, which is about 3.0 eV on its k-mesh, though a mesh can miss the band edges. The cell is clamped, as above its acoustic resonances, so the part that a piezoelectric strain adds is left out.", "The product n³r is largest for about the same light and field as r.", "The ratio of n³r to the clamped permittivity along the field is largest for about the same light and field as r."]}, "run_times": {"this_property": ["r²SCAN DFPT Raman tensors and χ⁽²⁾ with their ground state (18 atoms, 50 k-points, 192-point k-mesh for the density and further k-points of its own for the field's response): 78 s on 16 vCPUs (AMD EPYC).", "r²SCAN DFPT Γ-point phonons, permittivity and Born charges with their ground state (18 atoms, 81 k-points, further k-points of its own for the field's response): 52 s on 16 vCPUs (AMD EPYC).", "Together these used 35 vCPU-minutes."]}}